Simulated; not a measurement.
{"formula": "K3La(PO4)2", "space_group": "P2_1/m", "property": "refractive index and optical absorption", "method": {"name": "r²SCAN by independent particles, moved to HSE06's gap, without excitons, local fields, phonons or spin–orbit coupling", "program": "dft", "known_error": "In our tests on 54 crystals with direct gaps over 1.2 eV, it missed the refractive index measured below the gap by 3% on average, while Abbe numbers were about a quarter too high, and absorption near the edge was often only half the measured."}, "notes": ["r²SCAN misplaces the f levels of La, so the transitions from or to them are unreliable.", "The onsets share the error of HSE06's gap. In our tests on 19 crystals other than halides to which it gave over 6 eV, HSE06 missed the measured gap, mostly an edge of absorption, by 0.65 eV on average, and was usually too narrow.", "Coordinates of k are in the reciprocal axes of the conventional cell.", "The remaining notes are on the crystal's structure and ground state.", "The gap in r²SCAN is typically 20 to 30% too narrow, by our tests."], "caution": "Some of these results are doubtful; see the notes after them.", "values": {"refractive_index_at_long_wavelengths": 1.63, "electronic_permittivity": 2.67, "refractive_index_at_589_nm": 1.65, "birefringence_at_long_wavelengths": 0.008, "birefringence_at_589_nm": 0.009, "abbe_number": 72, "onset_of_direct_absorption_at_1_per_μm_eV": 6.89, "onset_above_band_gap_eV": 0.06, "onset_of_direct_absorption_at_10_per_μm_eV": 7.1, "direct_absorption_at_589_nm_per_μm": 0, "efficiency_of_an_ideal_solar_cell_0.5_μm_thick_by_direct_absorption_percent": 0.0}, "structure": {"cell": {"a": 7.483, "b": 5.66, "c": 9.66, "beta": 90.86}, "sites": [["K", "2e", 0.0095, 0.25, 0.1898], ["K", "2e", 0.3003, 0.25, 0.9165], ["K", "2e", 0.8614, 0.25, 0.5956], ["La", "2e", 0.5081, 0.25, 0.2931], ["P", "2e", 0.2971, 0.25, 0.5749], ["P", "2e", 0.7394, 0.25, 0.9153], ["O", "2e", 0.2149, 0.25, 0.4268], ["O", "2e", 0.5027, 0.25, 0.5609], ["O", "2e", 0.6827, 0.25, 0.0689], ["O", "2e", 0.9419, 0.25, 0.9013], ["O", "4f", 0.2376, 0.0268, 0.6536], ["O", "4f", 0.3403, 0.5275, 0.1566]], "relaxed_in": "r²SCAN", "starting_structure": "a calculated one from the Materials Project"}, "ground_state": {"method": "r²SCAN", "program": "dft", "energy_above_hull_meV_per_atom": 0, "magnetic_order": "none"}, "notes_on_the_results": {"notes": ["Every transition is moved up by 1.54 eV, which makes the least direct gap 6.84 eV, as in HSE06. That is also its band gap, to within 0.02 eV.", "The transition across r²SCAN's least direct gap, at the zone-boundary point k = (0.5, 0, 0), is forbidden or nearly so: its Kane energy 2|p|²/m is under 0.01 eV. The first transition at that point whose mean Kane energy is 1 eV or more lies 1.43 eV higher.", "Some polarisation reaches 1 per μm at 6.87 eV, and at 6.95 eV all of them do, a spread of 0.09 eV. The first polarisation lies at 16° from c and the last nearly perpendicular to the bc plane, 81° apart.", "Up to 14 eV, the mean ε₂, smoothed, has peaks of 0.64 at 7.8 eV, 1.8 at 8.7 eV and 3.3 at 11.2 eV.", "Spin–orbit coupling, which is left out, narrows the band gap by 0.06 eV, and may move the onsets by as much."]}, "run_times": {"this_property": ["HSE06 single point with band energies (28 atoms, 18 k-points, bands at 8 k-points): 32 s on 16 vCPUs (AMD EPYC).", "r²SCAN single point with independent-particle optics, 2 runs (28 atoms, 48 k-points): 18 s (1 k-point for the optics, 78 empty bands) and 4.2 min (111 empty bands) on 16 vCPUs (AMD EPYC).", "Together these used 81 vCPU-minutes."]}}